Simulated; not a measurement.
{"formula": "Eu3Pd2", "space_group": "R-3", "property": "Mössbauer parameters", "of": {"nucleus": "151Eu"}, "method": {"name": "r²SCAN", "program": "dft", "known_error": "In our tests its isomer shifts missed 26 measured ones by 1.3 mm/s on average, of a range of 14."}, "notes": ["The parameters are for atoms at rest. Velocities are for the γ ray of 21.54 keV. The coupling is eQVzz, for the ground level's tabulated quadrupole moment Q of +903 mb (Stone, IAEA, INDC(NDS)-0833, 2021). A site's number counts its element's sites in the structure's order.", "The isomer shift is against EuF₃, from the density at the nucleus by a straight line that is fitted to the measured shifts of 26 sites. It spreads the shifts of Eu(II) about half as widely again as they are measured. For Eu(III) it has held only in oxides and a fluoride. Beside Cl and Br, r²SCAN left that ion partly divalent, and its shift 4 mm/s too low. We haven't compared this nucleus's calculated couplings with measured ones.", "Spin–orbit coupling is left out, which can move the gradients at and beside Eu. In our tests it moved some heavy elements' by next to nothing, and Bi's in Bi₂Se₃ by over half.", "The gradients are those of the magnetic state, whose order, uneven filling of the orbitals or slight distortion can give a site a gradient or an asymmetry that the structure's symmetry forbids.", "In a metal, Eu that is really trivalent or of intermediate valence can come out too nearly divalent, with a shift that is several mm/s too low.", "Where the asymmetry is near 1, the signs and Vzz's axis say little.", "The remaining notes are on the crystal's structure and ground state.", "r²SCAN puts Eu's filled 4f levels too high, which narrows the gap of a compound of divalent Eu or closes it, and its volume can be 5% too small.", "r²SCAN can choose the wrong magnetic order in a metal."], "caution": "The crystal's structure or ground state is in some doubt; see the notes after the results.", "structure": {"cell": {"a": 9.116, "c": 17.274}, "sites": [["Eu", "3a", 0, 0, 0], ["Eu", "6c", 0, 0, 0.2037], ["Eu", "18f", 0.0126, 0.2573, 0.5937], ["Pd", "18f", 0.0227, 0.6082, 0.5657]], "relaxed_in": "r²SCAN", "starting_structure": "a measured one from the Crystallography Open Database"}, "values": {"sites": {"Eu1": {"isomer_shift_mm_per_s": -4.3, "quadrupole_coupling_mm_per_s": 6.54, "Vzz_1e21_V_per_m2": 5.21, "asymmetry": 0, "Vzz_axis": "along c"}, "Eu2": {"isomer_shift_mm_per_s": -4.5, "quadrupole_coupling_mm_per_s": 9.44, "Vzz_1e21_V_per_m2": 7.51, "asymmetry": 0, "Vzz_axis": "along c"}, "Eu3": {"isomer_shift_mm_per_s": -5.4, "quadrupole_coupling_mm_per_s": 6.93, "Vzz_1e21_V_per_m2": 5.51, "asymmetry": 0.83, "Vzz_axis": "at 74° to its shortest bond (to Pd)"}}, "mean_isomer_shift_mm_per_s": -5.1}, "ground_state": {"method": "r²SCAN", "program": "dft", "energy_above_hull_meV_per_atom": 0, "magnetic_order": "ferromagnetic"}, "notes_on_the_results": {"notes": ["No hyperfine field is given, since in our tests at Eu and Gd its contact part was 3 to 8 times the whole measured field.", "The remaining notes are on the crystal's structure and ground state.", "Learned potentials relaxed some other structures of this formula and put them higher, and DFT didn't calculate them, so one may still be lower."]}, "run_times": {"this_property": ["r²SCAN single point with electric field gradients, 2 runs (15 atoms, spin-polarised): 2.5 min (324 k-points) and 3.3 min (484 k-points) on 16 vCPUs (AMD EPYC)."]}}